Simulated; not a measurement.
{"title": "A matched pair for the selective deposition of Mo: MoCl₅, with iPrOH as the inhibitor, on TiN(100) and on SiO₂", "precursor": "MoCl₅ [molybdenum pentachloride]", "inhibitor": "iPrOH [isopropanol]", "co-reactant": "H₂ [hydrogen]", "series": ["Selective deposition: each precursor, after iPrOH [isopropanol], on two surfaces. The first is bare TiN(100), and the second is amorphous SiO₂ with 4.1 OH per nm²", "Selective deposition: MoCl₅ [molybdenum pentachloride], after each inhibitor, on two surfaces. The first is bare TiN(100), and the second is amorphous SiO₂ with 4.1 OH per nm²"], "method": "Plane-wave PAW DFT, on periodic slabs. Learned potentials quenched any glass and proposed the poses and paths, and r²SCAN+rVV10 refined the lowest, so it gives the structures, bond lengths and charges. The other functionals' energies are single points on those structures, with hybrids only where the slab has a gap. A lower pose or path may exist, and only a few sorts of first reaction were searched. On a layer those were up to three sorts at what is left of the surface, and one attack on the inhibitor.", "known_errors": "Such calculations failed our test of whether they predict a measured selectivity. A kinetic rule, which we fixed beforehand, turned their energies into a call of growth on one surface, on the other, or with no selectivity. It was right for 22 of 50 published cases (44%), where always saying “no selectivity” is right for 25. Of the 25 selective cases it got 6 and had 3 backwards, and it called 9 of the other 25 selective. Where all the functionals agreed it was right for 19 of 38. On 24 further cases it got 11, as does that same guess. This tests the slabs, the energies and that rule together, and says nothing of any one energy's accuracy. The simpler comparisons of rates that are given here weren't tested themselves, and neither they nor the methods' agreement should be read as a forecast of whether or where a film grows. Each surface is one small, ideal patch, which is taken to stay as it is. A rate is that of the most reactive site that was found, however scarce, so a face with few such sites can seem as reactive as one with many. Steps, grain boundaries, dirt, later reactions, the precursor's decomposition in the gas and the growth of nuclei are left out, so a ratio of first steps' rates isn't a film's selectivity. This method's transition states missed our check against measurements: r²SCAN+rVV10 put 18 of 19, mostly of small molecules on silicon and metals, lower against the gas than experiments do, and was off by 0.38 eV on average (76% of their mean size, or 3.7 decades in a rate at 250 °C), and rev-vdW-DF2 by 0.30 eV (59%). A second check judged r²SCAN+rVV10's mean errors by pass marks that we fixed beforehand. Its measurements are mostly of small molecules, and its desorptions mostly of weakly bound ones, near 200 K. The 55 free-energy barriers to desorption from metals were 22% off, mostly too high, which passes, but is no better than guessing one value for all (rev-vdW-DF2 was 30% off, mostly too low, and misses). Without Au and Ag r²SCAN+rVV10's error is 32%, which would miss. The 31 on bare oxides and graphite were 18% off, which passes (rev-vdW-DF2 was 29% off, and misses). The 20 prefactors of desorption were 1.5 decades off, mostly too high, which only just passes, but is no better than guessing one value for all. The 16 free-energy barriers to a first reaction on metals were 26% off, mostly too low, which misses (rev-vdW-DF2 was 26% off, mostly too low, and misses). The 14 free-energy barriers to a layer's decomposition on metals were 51% off, mostly too high, which misses, and is no better than guessing one value for all (rev-vdW-DF2 was 50% off, and misses). The worst was four times too high, in a perfect layer that left its fragments no free site, and 3 more layers gave no value. The 10 chances that a precursor reacts at a collision were 4.2 decades off, too high in 8, which misses, and is no better than guessing one value for all (rev-vdW-DF2 was 4.0 decades off, too high in 8, and misses). About half of those references are our estimates from the dose that saturates a face, whereas the calculation is for its best site. The 12 chances that H₂ or CH₄ reacts at a collision with a metal were 1.6 decades off, too high in 12, which passes (rev-vdW-DF2 was 1.0 decades off, too high in 10, and passes). The 43 full layers' densities were 27% off, which misses. On metals the outcome was right for 42 of 43 molecules that react on heating, and 18 of 27 that leave whole, which misses. Another 5 of its slowest cases hadn't ended. No rate was checked for a precursor of Mo, Ru or Hf, on a native oxide, or for any precursor on a layer. The SiO₂ slab isn't in its lowest form. The values here count from the slab as it was prepared, unless they say otherwise.", "definitions": "Energies are electronic ones, in eV, with no zero-point term. A binding energy, a top and a reaction energy count from the surface and the molecule apart, and are negative where they lie lower. A reaction's top is its highest saddle, or what stands in for one, and its products may lie higher still. Its barrier is that top above the whole molecule's bound state, as it's given. No barrier was searched between that state and the gas or a path's start, so the desorption barrier is taken as the binding's size. A reaction's values are those of the site where its path was followed, and its product may lie lower at another. A table of the fastest reaction's rates takes each method's own fastest at each temperature. But on a layer each reaction's way in from the gas was followed too, and gives the top where it's the harder step. A layer's loss counts from the intact layer, with any co-reactant apart. It's that of one of the better-held molecules, so a weaker one may go sooner, and the last ones later. A method that has no value for it is given r²SCAN+rVV10's in the fates. Those and the uptakes are a freshly dosed layer's, before any co-reactant. A star marks what is bound to the surface, and ·H a molecule or ligand that has taken up a hydrogen.", "rates": {"about": "Rates are by transition-state theory, from each named method's energies on r²SCAN+rVV10's structures, with a value for each temperature. The spread is the range of the methods' logarithms. rev-vdW-DF2 and optB88-vdW are close kin, so their agreement shows little. Gases are ideal, with their translation, rigid rotation, symmetry number and spin. Calculated vibrations are r²SCAN+rVV10's harmonic ones, of the whole molecule and of the surface's light atoms that it engages. A small imaginary one counts as real, and any under 50 cm⁻¹ is raised to that. Vibrations from the clean face are r²SCAN+rVV10's harmonic ones for the same sort of state without the inhibitor, so they leave out any entropy that crowding takes. Estimated vibrations come from a rule of ours, which turns a gas's rigid motions into soft vibrations and is fitted to calculated ones, so their prefactors are only typical ones. On 919 calculated states, most of them outside that fit, it misses the free energy's thermal part by 12% on average (about 13-fold in a rate at 280 °C), and by far more with bulky ligands, so it's shifted to match a like calculated state where there is one. Every site is taken to cover 0.2 nm², to match the calculated one, to ignore its neighbours and to trap each molecule that strikes it while it's empty. Desorption follows from that by detailed balance. “At once” marks a constant over kT/h, about 10¹³ s⁻¹, where this theory fails and no spread is given. A reaction's rate is how fast an unreacted site is converted for good, if that were its only reaction. A product can fall back until its by-product leaves, or until a further step uses it up, which is assumed to take a second. Only the time that a site spends unreacted is counted, so a rate can exceed that step's. A layer's group that leaves as a molecule counts as lost only once it's in the gas. An H atom that splits off an arriving molecule on a metal is assumed not to return. The rate includes the wait for a molecule, so it can't exceed the collisions, and methods that all reach that limit may still differ on the barrier. Tunnelling, other conformers and a weakly bound molecule's free gliding are left out, so the spread isn't the whole error. These are single steps on an ideal face, and not rates of growth.", "celsius": [250, 400, 550], "pressures_Pa": {"precursor": 10, "inhibitor": 100, "co-reactant": 100}}, "surfaces": {"TiN(100)": {"is": "bare TiN(100)", "work_function_eV": {"r²SCAN+rVV10": 2.79}}, "SiO₂": {"is": "amorphous SiO₂ with 4.1 OH per nm²", "note": "This is one patch of 1.5 nm² of one glass, whose sites differ from each other and from other patches'. It has strained small rings, and hollows about 5 Å deep.", "slab's_band_edges_from_the_vacuum_eV": {"r²SCAN+rVV10": {"highest_filled": -8.15, "lowest_empty": -1.93}, "HSE06-D3(BJ)": {"highest_filled": -9.09, "lowest_empty": -1.75}}}}, "precursor_on_the_clean_surfaces": {"TiN(100)": {"cell": "1.16 nm², 104 atoms before the gas, 3×3 k-points and 510 eV", "whole_molecule": {"held_by": "4 bonds between its Cl and the face's Ti and 1 bond between its Mo and the face's N", "shortest_distances_Å": {"its Cl to the face's Ti": 2.42, "its Mo to the face's N": 2.23}, "its_most_stretched_bond": "Mo–Cl, by 10%", "bader_charge_of_the_bound_molecule_e": -1.43, "binding_energy_eV": {"r²SCAN+rVV10": -6.57, "rev-vdW-DF2": -5.69, "optB88-vdW": -5.89, "spread": "0.88 eV (13%)"}, "vibrations": "calculated", "desorption": {"log10_prefactor_per_second_at_400_C": 18.9, "log10_rate_constant_per_second": {"r²SCAN+rVV10": [-43.1, -29.3, -20.5], "rev-vdW-DF2": [-34.6, -22.7, -15.1], "optB88-vdW": [-36.6, -24.2, -16.4], "spread": [8.5, 6.6]}}}, "fastest_reaction_by_r²SCAN+rVV10_at_400_C": {"equation": "MoCl₅ → MoCl₄* + Cl*", "doubts": ["Some of these results are doubtful; see the notes after them."], "sort": "scission of its Mo–Cl bond", "lengths_at_its_top_Å": {"Mo–Cl, parting": 3.46}, "bader_charge_of_the_gas's_atoms_at_its_end_e": -1.78, "reaction_energy_eV": {"r²SCAN+rVV10": -6.79, "rev-vdW-DF2": -5.97, "optB88-vdW": -6.19, "spread": "0.82 eV (12%)"}, "vibrations": "calculated", "log10_prefactor_per_second_at_400_C": 12.8, "notes_on_the_results": {"doubts": ["By r²SCAN+rVV10 at 400 °C its product mostly falls back, so its rate rests on the assumed further step, and would be higher if that is quicker."]}}}, "SiO₂": {"cell": "1.45 nm², 101 atoms before the gas, 1×1 k-points and 540 eV", "whole_molecule": {"held_by": "1 bond between its Mo and the face's O and 1 hydrogen bond between its Cl and the face's H", "shortest_distances_Å": {"its Mo to the face's O": 2.28, "its Cl to the face's H": 2.11}, "bader_charge_of_the_bound_molecule_e": -0.04, "binding_energy_eV": {"r²SCAN+rVV10": -1.08, "rev-vdW-DF2": -0.9, "optB88-vdW": -1.18, "HSE06-D3(BJ)": -1.15, "spread": "0.28 eV (26%)"}, "vibrations": "calculated", "desorption": {"log10_prefactor_per_second_at_400_C": 17.6, "log10_rate_constant_per_second": {"r²SCAN+rVV10": [8.3, 10.4, 11.7], "rev-vdW-DF2": [10.0, 11.7, 12.8], "optB88-vdW": [7.4, 9.7, 11.1], "HSE06-D3(BJ)": [7.6, 9.9, 11.3], "spread": [2.6, 2.0, 1.7]}}}, "fastest_reaction_by_r²SCAN+rVV10_at_400_C": {"equation": "O–H* + MoCl₅ → O–MoCl₄* + HCl", "doubts": ["Some of these results are doubtful; see the notes after them."], "sort": "exchange of its Cl with the face's O–H", "lengths_at_its_top_Å": {"O–H, parting": 1.83, "H–Cl, forming": 1.31, "Mo–O, forming": 1.96}, "reaction_energy_with_the_by_product_in_the_gas_eV": {"r²SCAN+rVV10": -0.2, "rev-vdW-DF2": -0.15, "optB88-vdW": -0.4, "HSE06-D3(BJ)": -0.35, "spread": "0.25 eV (125%)"}, "the_same_with_the_product_settled_to_a_lower_form_which_the_rates_do_not_use_eV": {"r²SCAN+rVV10": -0.67, "rev-vdW-DF2": -0.5, "optB88-vdW": -0.65, "HSE06-D3(BJ)": -0.72, "spread": "0.22 eV (33%)"}, "desorption_barrier_of_the_by_product_eV": {"r²SCAN+rVV10": 0.34, "rev-vdW-DF2": 0.31, "optB88-vdW": 0.4, "HSE06-D3(BJ)": 0.37, "spread": "0.09 eV (26%)"}, "vibrations": "calculated", "log10_prefactor_per_second_at_400_C": 13.3, "notes_on_the_results": {"doubts": ["Another proposed path, which might be lower, came to nothing in DFT."]}}, "other_reactions": [{"equation": "MoCl₅ → MoCl₄* + Cl*", "no_result": "DFT followed it, but its top, its product or its rate was unsound, so its values are left out. As calculated it wasn't clearly faster than those that are given, though it might be."}]}}, "inhibitor_on_the_clean_surfaces": {"TiN(100)": {"cell": "1.16 nm², 104 atoms before the gas, 3×3 k-points and 540 eV", "doubts": ["Some of these results are doubtful; see the notes after them."], "whole_molecule": {"held_by": "1 bond between its O and the face's Ti and 1 hydrogen bond between its H and the face's N", "shortest_distances_Å": {"its O to the face's Ti": 2.26, "its H to the face's N": 2.25}, "bader_charge_of_the_bound_molecule_e": -0.03, "binding_energy_eV": {"r²SCAN+rVV10": -0.95, "rev-vdW-DF2": -0.82, "optB88-vdW": -0.92, "spread": "0.13 eV (14%)"}, "vibrations": "calculated", "desorption": {"log10_prefactor_per_second_at_400_C": 16.5, "log10_rate_constant_per_second": {"r²SCAN+rVV10": [8.7, 10.5, 11.5], "rev-vdW-DF2": [9.9, 11.4, 12.3], "optB88-vdW": [8.9, 10.7, 11.7], "spread": [1.2, 0.9, 0.8]}}}, "fastest_reaction_by_r²SCAN+rVV10_at_400_C": {"equation": "iPrOH → OiPr* + H*, by O–H scission, with the H going to the face's N", "doubts": ["Some of these results are doubtful; see the notes after them."], "sort": "scission of its O–H bond at the face's N", "lengths_at_its_top_Å": {"O–H, parting": 1.27, "H–N, forming": 1.26}, "bader_charge_of_the_gas's_atoms_at_its_end_e": -0.27, "vibrations": "calculated", "log10_prefactor_per_second_at_400_C": 12.8, "notes_on_the_results": {"doubts": ["By r²SCAN+rVV10 at 400 °C its H could return within a second, so its rate holds only if that H is carried off."]}}, "other_reactions": [{"equation": "iPrOH → C₃H₇O* + H*, by C–H scission, with the H going to the face's N", "notes_on_the_results": {"doubts": ["At 400 °C its product mostly falls back."]}}, {"equation": "iPrOH → C₃H₇O* + H*, by C–H scission, on the face's metal atoms", "doubts": ["Some of these results are doubtful; see the notes after them."], "notes_on_the_results": {"doubts": ["Its reaction energy is that of a lower form of the product, to which no way was calculated."]}}], "notes_on_the_results": {"doubts": ["The program warned of the electronic state or energy of the bound molecule (density in vacuum)."]}}, "SiO₂": {"cell": "1.45 nm², 101 atoms before the gas, 1×1 k-points and 540 eV", "whole_molecule": {"held_by": "1 hydrogen bond between its O and the face's H and 1 hydrogen bond between its H and the face's O", "shortest_distances_Å": {"its O to the face's H": 1.59, "its H to the face's O": 1.89}, "bader_charge_of_the_bound_molecule_e": 0.05, "binding_energy_eV": {"r²SCAN+rVV10": -1.09, "rev-vdW-DF2": -1.05, "optB88-vdW": -1.22, "HSE06-D3(BJ)": -1.11, "ωB97M-V": -1.06, "spread": "0.17 eV (16%)"}, "vibrations": "calculated", "desorption": {"log10_prefactor_per_second_at_400_C": 17.1, "log10_rate_constant_per_second": {"r²SCAN+rVV10": [7.8, 9.9, 11.2], "rev-vdW-DF2": [8.1, 10.1, 11.4], "optB88-vdW": [6.5, 8.9, 10.3], "HSE06-D3(BJ)": [7.5, 9.7, 11.0], "ωB97M-V": [8.0, 10.0, 11.3], "spread": [1.6, 1.2, 1.1]}}}, "fastest_reaction_by_r²SCAN+rVV10_at_400_C": {"equation": "OH* + iPrOH → OiPr* + H₂O", "sort": "condensation of its O–H with the face's O–H group", "lengths_at_its_top_Å": {"O–H, parting": 1.16, "Si–O, forming": 1.79, "H–O, forming": 1.2}, "reaction_energy_with_the_by_product_in_the_gas_eV": {"r²SCAN+rVV10": -0.15, "rev-vdW-DF2": -0.14, "optB88-vdW": -0.22, "HSE06-D3(BJ)": -0.16, "ωB97M-V": -0.19, "spread": "0.08 eV (53%)"}, "desorption_barrier_of_the_by_product_eV": "The products lie under 0.1 eV higher apart than where the path ended, which may be a strained state.", "vibrations": "calculated", "log10_prefactor_per_second_at_400_C": 11.6}, "other_reactions": [{"equation": "iPrOH → OiPr* + H*, by O–H scission, opening one of the face's Si–O bonds", "doubts": ["Some of these results are doubtful; see the notes after them."], "notes_on_the_results": {"doubts": ["At 400 °C its product mostly falls back.", "A stretch of its way has no located saddle, and a higher one may lie there.", "A path with a saddle 0.37 eV lower was passed over, for its poorer product or its other stages."]}}]}}, "inhibitor_layers": {"TiN(100)": {"form": "a layer of C₃H₇O from iPrOH, held by O–Ti bonds (iPrOH → C₃H₇O* + ½ H₂)", "doubts": ["Some of these results are doubtful; see the notes after them."], "molecules_in_the_cell": 9, "molecules_per_nm2": 5.0, "bonds_to_the_face": {"O–Ti": {"for_each_molecule": 1.0, "mean_Å": 1.83}}, "share_of_the_face_hidden_from_above": 0.98, "widest_opening_from_above_Å": 0.6, "widest_opening_with_one_missing_Å": 2.5, "energy_of_adding_the_first_eV": {"r²SCAN+rVV10": -1.5, "rev-vdW-DF2": -1.26, "optB88-vdW": -1.45, "spread": "0.24 eV (16%)"}, "loss_by_heat": {"equation": "C₃H₇O* → C₃H₇* + O*", "doubts": ["Some of these results are doubtful; see the notes after them."], "vibrations": "calculated and estimated", "log10_rate_of_crossing_its_top_per_molecule_per_second": {"r²SCAN+rVV10": [-2.1, 1.4, 3.7], "rev-vdW-DF2": [-2.9, 0.8, 3.1], "optB88-vdW": [-1.8, 3.8]}, "notes_on_the_results": {"doubts": ["By r²SCAN+rVV10 at 400 °C its product mostly falls back, so its rate of crossing is an upper limit on its decomposing by this path.", "In C₃H₇O* → C₃H₇* + O* nothing was followed to the gas. Its products lie where the path ended, which may be far above their lowest places. So the molecule may decompose nearly as fast as it crosses that top."]}}, "loss_by_H₂": {"equation": "C₃H₇O* + H₂ → iPrOH + H*", "note": "In r²SCAN+rVV10 its top is crossed far faster than this, and the rate is set by the escape of what leaves.", "reaction_energy_with_the_by_product_adsorbed_eV": {"r²SCAN+rVV10": 0.64, "rev-vdW-DF2": 0.63, "optB88-vdW": 0.68, "spread": "0.05 eV (8%)"}, "reaction_energy_with_the_by_product_in_the_gas_eV": {"r²SCAN+rVV10": 1.73, "rev-vdW-DF2": 1.49, "optB88-vdW": 1.72, "spread": "0.24 eV (14%)"}, "vibrations": "calculated", "log10_rate_per_molecule_per_second": {"r²SCAN+rVV10": [-8.1, -2.1], "rev-vdW-DF2": [-5.8, -2.7, -1.2], "optB88-vdW": [-8.0, -4.3, -2.1]}, "notes_on_the_results": {"doubts": ["This is of H₂'s binding. No bound state of the whole molecule was found."]}}, "notes_on_the_results": {"doubts": ["The program warned of the cell with 4 molecules (density in vacuum).", "The program warned of the cell with 5 molecules (density in vacuum).", "The program warned of the cell with 6 molecules (density in vacuum).", "The program warned of the cell with 7 molecules (density in vacuum).", "The program warned of the cell with 8 molecules (density in vacuum).", "The program warned of the cell with 9 molecules (density in vacuum).", "The program warned of the layer with a hole (density in vacuum)."]}}, "SiO₂": {"form": "a layer of C₃H₇O and H from iPrOH, held by O–Si bonds, in which each molecule has opened one of the face's own bonds (iPrOH → C₃H₇O* + H*)", "doubts": ["Some of these results are doubtful; see the notes after them."], "molecules_in_the_cell": 2, "molecules_per_nm2": 1.4, "height_Å": 3.8, "bonds_to_the_face": {"O–Si": {"for_each_molecule": 1.0, "mean_Å": 1.61}}, "hydrogen_bonds": {"the face's O–H to its O": {"for_each_molecule": 0.5, "mean_Å": 1.75}}, "share_of_the_face_hidden_from_above": 0.33, "widest_opening_from_above_Å": 7.3, "widest_opening_with_one_missing_Å": 10.6, "face's_protons_left_in_the_cell": {"O–H": 8}, "energy_of_adding_the_first_eV": {"r²SCAN+rVV10": -1.43, "rev-vdW-DF2": -1.35, "optB88-vdW": -1.52, "HSE06-D3(BJ)": -1.41, "ωB97M-V": -1.42, "spread": "0.17 eV (12%)"}, "notes_on_the_results": {"doubts": ["By r²SCAN+rVV10 this form wouldn't be taken up in 100 s at 100 Pa and then stay for a second, between 100 and 300 °C, so the layer may not form.", "The layer that we call full hides 33% of the face, not counting the face's own groups, and has an opening 7.3 Å wide. One more molecule can be added, and only our criterion on its energy stops the layer there.", "Its first molecule's energy is -1.43 eV in r²SCAN+rVV10, where the separate calculation of its reactions on the clean face gave -0.89, at another site or in another pose or cell.", "The layer with a hole lies 0.8 eV above the best packing of as many molecules, and one of its face's atoms is 3.2 Å from its place on the clean face. So the hole may be more reactive than a site that was never filled."]}}}, "precursor_on_a_full_layer": {"TiN(100)": {"note": "These take the layer as given, though r²SCAN+rVV10 doesn't show it to stay at 400 or 550 °C.", "cell": "1.78 nm², with 259 atoms in the slab and its layer, 2×2 k-points and a cutoff of 540 eV", "doubts": ["Some of these results are doubtful; see the notes after them."], "whole_molecule": {"held_by": "the charge that it has traded with the surface, with no bond or hydrogen bond, going by distances", "shortest_distances_Å": {"its Cl to an inhibitor's H": 2.66}, "height_of_its_Mo_above_the_undisturbed_layer's_highest_heavy_atom_Å": 2.6, "bader_charge_of_the_bound_molecule_e": -0.88, "binding_energy_eV": {"r²SCAN+rVV10": -2.15, "rev-vdW-DF2": -1.67, "optB88-vdW": -1.99, "spread": "0.48 eV (22%)"}, "vibrations": "estimated", "desorption": {"log10_prefactor_per_second_at_400_C": 16.8, "log10_rate_constant_per_second": {"r²SCAN+rVV10": [-2.5, 1.9, 4.6], "rev-vdW-DF2": [2.1, 7.5], "optB88-vdW": [-0.9, 3.1, 5.6]}}}, "note_on_the_rates": "They take the molecule to wait as the bound ion, whose coverage isn't known. An empty site's rate, which is an upper limit, has a log10 of 1.7 at 400 °C in r²SCAN+rVV10.", "notes_on_the_results": {"doubts": ["The bound precursor is partly or wholly an ion, with no bond to the face or the layer. Such ions repel, so this binding holds only for about one to a cell, and doesn't show that they would fill the sites. No hybrid checked that transfer of charge, which semilocal functionals tend to overstate."]}}, "SiO₂": "It wasn't calculated, since this layer isn't shown to stay at any of these temperatures, by any of the methods."}, "precursor_on_a_layer_with_one_molecule_missing": {"SiO₂": "It wasn't calculated, since this layer isn't shown to stay at any of these temperatures, by any of the methods."}, "comparison": {"about": "These are calculated steps on ideal slabs, and no forecast of whether or where a film grows, even where the methods agree. A rule that we built on such steps called 22 of 50 published cases of selective deposition rightly (44%), where always saying “no selectivity” gets 25. What follows comes from the same states as the rates above. The precursor's uptake is how often an empty site gains it for at least a second. Where the bound molecule stays that long, every collision is assumed to count, less any that a calculated saddle before that state turns back. Otherwise it's the collisions times the chance of its likeliest reaction that leaves its central atom there. It has a range where a product can fall back or carry that atom off, or where the whole molecule, if it ignored its neighbours, would fill most sites but leaves within a second, as the further step that uses that state up takes a second or no time. Where r²SCAN+rVV10 has a by-product leave within that second, its calculated exit is the further step, and gives no range. By our own criterion the inhibitor stays where a lone molecule takes the layer's form within 100 s at 100 Pa, and then can't return to the gas within a second. A form that loses an H to a metal, or an acidic one to a bare metallic nitride's N or a metal's adsorbed O (whose hop to the metal is assumed), stays instead unless it's over 0.2 eV uphill in free energy, with that H adsorbed or gone as H₂ at 0.1 Pa, and always where we lack the H's energy. The layer is then taken to be complete, unless heat removes one of its molecules, or takes one over the top of a scission on a metal (other than a β hydrogen's), within a second, which may only thin it, and the precursor then has no rate. Nor has it where a form that wouldn't last crosses such a top, or loses one of two fragments other than H, sooner than it returns to the gas. Otherwise, where no form stays the surface is taken to be clean, though a few molecules may still break there, and where only another form does, whose layer wasn't calculated, the precursor has no rate. A layer is full by our own cut-off on what a further molecule gains, and a missing molecule's site is as it was before the inhibitor came. Further bonds, cross-links and reactions of a molecule's leftover ligands are left out, and only a few sorts of loss were searched. A form that has given off a by-product is assumed not to return, though on a hydroxylated oxide it might, by taking a neighbouring OH's proton.", "the_inhibitor's_fate": {"TiN(100)": {"r²SCAN+rVV10": ["stays", "may decompose", "thins or decomposes"], "rev-vdW-DF2": ["stays", "thins or decomposes", "thins or decomposes"], "optB88-vdW": ["stays", "thins or decomposes", "thins or decomposes"]}, "SiO₂": {"r²SCAN+rVV10": ["doesn't stay by the paths that were found", "doesn't stay", "doesn't stay"], "rev-vdW-DF2": ["doesn't stay by the paths that were found", "doesn't stay", "doesn't stay"], "optB88-vdW": ["has no known fate (its layer's energies and a lone molecule's disagree)", "has no known fate (its layer's energies and a lone molecule's disagree)", "stays in another form"], "HSE06-D3(BJ)": ["doesn't stay by the paths that were found", "has no known fate (its layer's energies and a lone molecule's disagree)", "doesn't stay"], "ωB97M-V": ["doesn't stay by the paths that were found", "doesn't stay", "doesn't stay"]}}, "log10_of_the_precursor's_uptake_on_TiN(100)_over_that_on_SiO₂": {"without the inhibitor": {"r²SCAN+rVV10": [1.0, 1.8, 2.2], "rev-vdW-DF2": [2.0, 2.5, 2.8], "optB88-vdW": [0.0, 0.4, 1.0], "spread": [2.0, 2.1, 1.8]}}, "at_400_C": {"without the inhibitor": "By r²SCAN+rVV10, on TiN(100) the precursor binds by 6.6 eV and stays, and is assumed to be taken up at every collision, which is an upper limit, as any barrier on its way in is left out. On SiO₂ the precursor is taken up by reacting (O–H* + MoCl₅ → O–MoCl₄* + HCl), at about 10^2 s⁻¹. On SiO₂ that reaction may have an easier way than the one that is given, so the rate may be too low. Its calculated uptake is at least tenfold faster on TiN(100) by r²SCAN+rVV10 and rev-vdW-DF2, but within tenfold on the two by optB88-vdW. It's over 1 s⁻¹ on both by all 3 methods."}}, "run_times": {"about": "Measured hours of all the calculations that this pair draws on, most of which other records share. A card is a GPU.", "programs": ["dft", "dft", "PET-MAD-S 1.6.0", "dft-python", "simple-dftd3 1.7"], "r²SCAN+rVV10": {"core_hours": 2736.88}, "rev-vdW-DF2": {"core_hours": 199.47}, "optB88-vdW": {"core_hours": 238.02}, "HSE06-D3(BJ)": {"core_hours": 8.25, "card_hours": 0.1}, "ωB97M-V": {"core_hours": 9.92, "card_hours": 0.08}, "searches, and other runs": {"core_hours": 898.4, "card_hours": 0.23}}}